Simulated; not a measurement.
{"formula": "K2ThSnTe4", "space_group": "P2/m", "property": "band gap under pressure", "method": {"name": "r²SCAN+rVV10, from cells of slightly less and more volume with the shape and atoms relaxed, at 0 K", "program": "dft", "known_error": "In our tests of r²SCAN on nine mostly stiff crystals without moments, the gap's dE/d ln V was on average 1.0 eV from the measured one and its dE/dP 7 meV per GPa, though a soft crystal's error per GPa can be many times that."}, "notes": ["The slopes leave out spin–orbit coupling, which can change them.", "The remaining notes are on the crystal's structure and ground state.", "Without spin–orbit coupling, a narrow gap in r²SCAN+rVV10 of a compound of Sb, Te, Hg or Tl can be too wide as well as too narrow."], "values": {"gap_slope_with_pressure_meV_per_GPa": -113, "gap_slope_with_log_volume_eV": 3.3, "least_direct_gap_slope_with_log_volume_eV": 2.82, "hydrostatic_bulk_modulus_GPa": 29.1}, "structure": {"cell": {"a": 8.037, "b": 4.601, "c": 8.405, "beta": 107.85}, "sites": [["K", "1a", 0, 0, 0], ["K", "1e", 0.5, 0.5, 0], ["Th", "1f", 0, 0.5, 0.5], ["Sn", "1g", 0.5, 0, 0.5], ["Te", "2m", 0.2347, 0, 0.7147], ["Te", "2n", 0.2542, 0.5, 0.2864]], "relaxed_in": "r²SCAN+rVV10", "starting_structure": "a calculated one from the Alexandria database"}, "ground_state": {"method": "r²SCAN+rVV10", "program": "dft", "energy_above_hull_meV_per_atom": 12, "band_gap_eV": 1.12, "band_gap_with_spin_orbit_eV": 1.06, "magnetic_order": "none"}, "notes_on_the_results": {"notes": ["With 2% less and more volume (steps of 0.02 in ln V), and the shape and atoms relaxed, the pressure changes by +0.61 and −0.56 GPa, which is a bulk modulus of 29.1 GPa. Each 1% of volume changes a by 0.24%, b by 0.28% and c by 0.46%, and the angles too.", "The r²SCAN+rVV10 gap changes by −68 meV when squeezed and by +64 meV when stretched, so dE/d ln V is 3.30 eV and dE/dP is −113.5 meV per GPa.", "The least direct gap changes by −58 meV when squeezed and by +55 meV when stretched, so its dE/d ln V is 2.82 eV and its dE/dP is −96.9 meV per GPa."]}, "run_times": {"this_property": ["r²SCAN+rVV10 relaxation in a fixed cell, 7 runs (8 atoms, 140 k-points): from 6 s (1 step) to 23 s (3 steps) on 16 vCPUs (Intel Xeon), summing to 1.9 min.", "r²SCAN+rVV10 single point with band energies, 2 runs (8 atoms, 32 k-points): 6 s (bands at 55 k-points) and 10 s (bands at 62 k-points) on 16 vCPUs (Intel Xeon).", "r²SCAN+rVV10 single point with band energies (8 atoms, 32 k-points, bands at 55 k-points): 12 s on 4 vCPUs (AMD EPYC).", "Together these used 35 vCPU-minutes."]}}